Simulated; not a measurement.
{"formula": "Sr2ZnBiSb", "space_group": "Cmc2_1", "property": "band gap under pressure", "method": {"name": "r²SCAN+rVV10, from cells of slightly less and more volume with the shape and atoms relaxed, at 0 K", "program": "dft", "known_error": "In our tests of r²SCAN on nine mostly stiff crystals without moments, the gap's dE/d ln V was on average 1.0 eV from the measured one and its dE/dP 7 meV per GPa, though a soft crystal's error per GPa can be many times that."}, "notes": ["The remaining notes are on the crystal's structure and ground state.", "The ground state's two gaps alone don't show whether spin–orbit coupling has inverted the bands.", "Without spin–orbit coupling, the gap in r²SCAN+rVV10 of a compound of Pb, Bi or Po can be far wider than the real one, as it is in PbTe and Bi₂Te₃.", "With spin–orbit coupling a gap in r²SCAN+rVV10 is usually too narrow, unless the bands are inverted, so it needn't be nearer the real one than the gap without."], "caution": "Some of these results are doubtful; see the notes after them.", "structure": {"cell": {"a": 4.679, "b": 17.46, "c": 7.987}, "sites": [["Sr", "4a", 0, 0.0253, 0], ["Sr", "4a", 0, 0.2111, 0.3285], ["Zn", "4a", 0, 0.4117, 0.1529], ["Bi", "4a", 0, 0.4302, 0.7851], ["Sb", "4a", 0, 0.1632, 0.7295]], "relaxed_in": "r²SCAN+rVV10", "starting_structure": "a calculated one from the Open Quantum Materials Database"}, "values": {"gap_slope_with_pressure_meV_per_GPa": null, "gap_slope_with_log_volume_eV": null, "least_direct_gap_slope_with_log_volume_eV": -2.31, "hydrostatic_bulk_modulus_GPa": 35.0}, "ground_state": {"method": "r²SCAN+rVV10", "program": "dft", "energy_above_hull_meV_per_atom": 24, "band_gap_eV": 0.57, "band_gap_with_spin_orbit_eV": 0.27, "magnetic_order": "none"}, "notes_on_the_results": {"notes": ["With 2% less and more volume (steps of 0.02 in ln V), and the shape and atoms relaxed, the pressure changes by +0.72 and −0.68 GPa, which is a bulk modulus of 35.0 GPa. Each 1% of volume changes a by 0.15%, b by 0.25% and c by 0.59%.", "The r²SCAN+rVV10 gap changes by +3 meV when squeezed and by −49 meV when stretched. Those make no single slope, as the bottom of the conduction bands moves to another k-point when squeezed. The squeezed side alone gives a dE/d ln V of −0.16 eV and the stretched side −2.43, and neither counts as a result.", "The least direct gap changes by +44 meV when squeezed and by −49 meV when stretched, so its dE/d ln V is −2.31 eV and its dE/dP is 65.9 meV per GPa.", "Spin–orbit coupling more than halves the gap in r²SCAN+rVV10, so these values, which leave it out, may be far off."]}, "run_times": {"this_property": ["r²SCAN+rVV10 relaxation in a fixed cell, 8 runs (10 atoms, 144 k-points): from 19 s (3 steps) to 30 s (4 steps) on 16 vCPUs (AMD EPYC), summing to 2.9 min.", "r²SCAN+rVV10 single point with band energies (10 atoms, 80 k-points, bands at 30 k-points): 31 s on 4 vCPUs (AMD EPYC).", "r²SCAN+rVV10 single point with band energies, 2 runs (10 atoms, 80 k-points): 11 s (bands at 30 k-points) and 12 s (bands at 38 k-points) on 16 vCPUs (AMD EPYC).", "Together these used 55 vCPU-minutes."]}}